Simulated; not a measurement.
{"formula": "Hf2Ti3As2", "space_group": "C2/m", "property": "electric field gradients and quadrupole couplings", "method": {"name": "r²SCAN", "program": "dft", "known_error": "In our tests on 74 crystals, none a known magnet or with a U, 83 quadrupole couplings lay typically 10% from the measured ones, but small ones can be far off, and in four salts with nearly degenerate d orbitals Fe's Mössbauer splittings were mostly 1.6 to 3 times too large."}, "notes": ["The gradients are for atoms at rest. Vzz is the tensor's principal value of largest size. A coupling is the size of eQVzz/h, for the isotope's tabulated quadrupole moment Q (Stone, IAEA, INDC(NDS)-0833, 2021). A site's number counts its element's sites in the structure's order.", "Spin–orbit coupling is left out, which can move the gradients at and beside Hf. In our tests it moved some heavy elements' by next to nothing, and Bi's in Bi₂Se₃ by over half.", "The gradients are those of the magnetic state, whose order, uneven filling of the orbitals or slight distortion can give a site a gradient or an asymmetry that the structure's symmetry forbids. Where it makes a site's atoms differ, the largest is given. An NQR line leaves out the hyperfine field of that order, which would split it.", "The remaining notes are on the crystal's structure and ground state.", "r²SCAN can give a metal moments that are too large, or that the real one lacks, and can choose the wrong order."], "caution": "Some of these results are doubtful; see the notes after them.", "values": {"sites": {"Hf": {"Vzz_1e21_V_per_m2": -14.5, "asymmetry": 0.09, "isotope": "177Hf", "quadrupole_coupling_size_MHz": 1184, "highest_NQR_line_MHz": 254}, "Ti1": {"Vzz_1e21_V_per_m2": -4.82, "asymmetry": 0.38, "isotope": "49Ti", "quadrupole_coupling_size_MHz": 28.8, "highest_NQR_line_MHz": 6.08}, "Ti2": {"Vzz_1e21_V_per_m2": 2.9, "asymmetry": 0.8, "isotope": "49Ti", "quadrupole_coupling_size_MHz": 17.3, "highest_NQR_line_MHz": 3.46}, "As": {"Vzz_1e21_V_per_m2": 5.39, "asymmetry": 0.72, "Vzz_axis": "at 81° to its shortest bond (to Ti)", "isotope": "75As", "quadrupole_coupling_size_MHz": 40.6, "highest_NQR_line_MHz": 21.9}}}, "structure": {"cell": {"a": 10.097, "b": 3.632, "c": 7.22, "beta": 111.03}, "sites": [["Hf", "4i", 0.3655, 0, 0.2049], ["Ti", "2a", 0, 0, 0], ["Ti", "4i", 0.1239, 0, 0.4484], ["As", "4i", 0.3382, 0, 0.7863]], "relaxed_in": "r²SCAN", "starting_structure": "a calculated one from the Alexandria database"}, "ground_state": {"method": "r²SCAN", "program": "dft", "energy_above_hull_meV_per_atom": 74, "magnetic_order": "antiferromagnetic"}, "notes_on_the_results": {"notes": ["By Löwdin's projections, As's p orbital along the axis of Vzz holds 1.29 electrons, and the two across it 1.31 each on average. These counts move charge from anions to cations, so they compare only between sites with like neighbours, and to about 0.03 electron. In our tests an imbalance of under 0.2 electron followed the gradient poorly.", "At Hf, Ti1 and Ti2, a coarser mesh of k-points may change the gradient by up to a quarter, or by 0.04 × 10²¹ V/m² where it is small."]}, "run_times": {"this_property": ["r²SCAN single point with electric field gradients, 2 runs (14 atoms, spin-polarised): 2.2 min (378 k-points) and 3.3 min (864 k-points) on 16 vCPUs (AMD EPYC).", "r²SCAN single point (14 atoms, 400 k-points, spin-polarised): 2.9 min on 16 vCPUs (AMD EPYC).", "Together these used 2.2 vCPU-hours."]}}